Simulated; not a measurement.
{"formula": "TbRuAsO", "space_group": "P4/nmm", "property": "Seebeck coefficient against doping and temperature", "of": {"carriers": "electrons"}, "method": {"name": "Boltzmann equation at a constant relaxation time, on HSE06's bands without spin–orbit coupling, as our own script fitted them to its levels and r²SCAN's", "program": "Our DFT code and BoltzTraP2 26.3.1", "known_error": "In our tests on five undoped semimetals at 300 K, it had the wrong sign in two, and missed the measured coefficients by 8 to 79 μV/K, while it gave another, Fe₂VAl, a false gap of about 1 eV. In later tests with our DFT code on ScAs and WSi₂, whose bands overlap by over 1 eV, it had the right signs, and missed their small coefficients by up to 7 μV/K. Our only test on a doped crystal whose bands overlap by over 0.1 eV in r²SCAN was Cu₃SbSe₄, which is really a semiconductor, and there it missed measured coefficients by up to 370 μV/K. Those tests were with spin–orbit coupling."}, "notes": ["Each mass is that of one parabolic band with as many electrons and the same conductivity or Seebeck coefficient. Those are of the electrons alone, and count the undoped crystal's own among them.", "While one sign of carrier conducts, the coefficient depends on how the relaxation time changes with energy, and not on its length. The second set of values has scattering in proportion to the density of states, which in doped crystals missed measurements by more, nearly always falling short, and sometimes had the wrong sign. Among undoped semimetals it had the measured sign in CoSi, NbP, NbAs, TaAs and ScAs, but on r²SCAN's bands not in Fe₂VAl.", "Doping only moves the Fermi level in the static crystal's bands, which is crude at 10²¹ per cm³. Phonon drag and polarons are left out, and whether the crystal can be so doped or so heated isn't calculated.", "The remaining notes are on the crystal's structure and ground state.", "Tb is calculated as trivalent, with its 4f electrons held in the core, so their moment and levels are left out. Its PAW file is pslibrary's, regenerated with an added f projector that was set by agreement with VASP."], "caution": "Some of these results are doubtful; see the notes after them.", "structure": {"origin_choice": 2, "cell": {"a": 4.026, "c": 8.097}, "sites": [["Tb", "2c", 0.25, 0.25, 0.3695], ["Ru", "2a", 0.75, 0.25, 0], ["As", "2c", 0.25, 0.25, 0.8359], ["O", "2b", 0.75, 0.25, 0.5]], "relaxed_in": "r²SCAN", "starting_structure": "a measured one from the Crystallography Open Database"}, "values": {"net_doping_per_cm3": [1e+18, 1e+19, 1e+20, 1e+21], "seebeck_coefficient_microvolt_per_K": {"300 K": [2, 2, 3, 3], "600 K": [2, 2, 3, 6], "900 K": [4, 4, 4, 7]}, "seebeck_coefficient_with_scattering_by_density_of_states_microvolt_per_K": {"300 K": [-4, -4, -4, -12], "600 K": [-17, -17, -17, -9], "900 K": [-23, -23, -22, -14]}, "seebeck_coefficient_by_axis_microvolt_per_K": {"a": {"300 K": [2, 2, 3, 3], "600 K": [2, 2, 3, 6], "900 K": [4, 4, 4, 8]}, "c": {"300 K": [-8, -8, -8, -11], "600 K": [-17, -17, -17, -21], "900 K": [-21, -22, -23, -30]}}, "conductivity_over_relaxation_time_1e18_per_ohm_m_s": {"300 K": [170, 170, 170, 160], "600 K": [170, 170, 160, 160], "900 K": [160, 160, 160, 160]}, "conductivity_over_relaxation_time_by_axis_1e18_per_ohm_m_s": {"a": {"300 K": [250, 250, 250, 240], "600 K": [250, 250, 250, 240], "900 K": [240, 240, 240, 240]}, "c": {"300 K": [3.2, 3.2, 3.2, 3.5], "600 K": [3.2, 3.2, 3.2, 3.6], "900 K": [3.3, 3.3, 3.3, 3.7]}}, "undoped_seebeck_coefficient_microvolt_per_K": {"300 K": 2, "600 K": 2, "900 K": 4}, "undoped_seebeck_coefficient_with_scattering_by_density_of_states_microvolt_per_K": {"300 K": -4, "600 K": -17, "900 K": -23}, "undoped_seebeck_coefficient_by_axis_microvolt_per_K": {"a": {"300 K": 2, "600 K": 2, "900 K": 4}, "c": {"300 K": -8, "600 K": -17, "900 K": -21}}, "undoped_conductivity_over_relaxation_time_1e18_per_ohm_m_s": {"300 K": 170, "600 K": 170, "900 K": 160}, "undoped_conductivity_over_relaxation_time_by_axis_1e18_per_ohm_m_s": {"a": {"300 K": 250, "600 K": 250, "900 K": 240}, "c": {"300 K": 3.2, "600 K": 3.2, "900 K": 3.3}}, "undoped_carriers_of_each_sign_per_cm3": {"300 K": 1.7e+21, "600 K": 1.7e+21, "900 K": 1.7e+21}, "fermi_level_above_the_conduction_band_bottom_eV": {"300 K": [0.49, 0.49, 0.5, 0.59], "600 K": [0.5, 0.5, 0.51, 0.6], "900 K": [0.5, 0.5, 0.51, 0.61]}, "conductivity_mass_in_electron_masses": {"300 K": [0.52, 0.52, 0.53, 0.57], "600 K": [0.53, 0.53, 0.53, 0.58], "900 K": [0.54, 0.54, 0.54, 0.59]}, "seebeck_mass_in_electron_masses": {"300 K": [0.5, 0.5, 0.49, 0.43], "600 K": [0.5, 0.49, 0.49, 0.45], "900 K": [0.5, 0.5, 0.5, 0.47]}, "overlap_of_these_bands_eV": 0.91}, "ground_state": {"method": "r²SCAN", "program": "our DFT code", "energy_above_hull_meV_per_atom": 0, "magnetic_order_without_4f_moments": "none"}, "notes_on_the_results": {"notes": ["The bands are r²SCAN's, corrected by a fit to HSE06's own levels at 100 k-points. Near the edges the fit misses a point that is left out of it by about 21 meV, on average.", "The bands have an overlap of 0.91 eV, against an overlap of 0.79 eV in r²SCAN. A narrow gap or an overlap can change much with the method, and these results with it. The 4f electrons of Tb are held in the core. That leaves out their moments, which would scatter the carriers, and their levels, which may lie in the gap and trap them.", "Within 0.3 eV of their bottom, the conduction bands have minima at a point near k = (0.44, 0.44, 0.46) (4 valleys) and at a point near k = (0.44, 0.44, 0.02) (4 valleys). Here k is in the reciprocal axes of the conventional cell. Near the valence band's top the fit misses one of HSE06's own levels by 86 meV. Valleys with a barrier of under 15 meV between them count as one.", "These bands leave out spin–orbit coupling, which our DFT code can't give with the PAW files that we made to hold 4f in the core. It would change the coefficient wherever it splits or moves a band's edge. In VASP's r²SCAN, the bands have an overlap of 0.87 eV with it, and an overlap of 0.77 eV without.", "BoltzTraP2 interpolated the bands from 694 k-points that symmetry leaves distinct, and misses further points in and around the overlap by about 6 meV.", "If the real crystal has a gap, even HSE06 may leave it too narrow or closed, since the structure was relaxed without one, which can move the bonds that set it.", "The undoped crystal's own electrons and holes change the coefficient by 10 μV/K or more up to 10²¹ per cm³ at 300 K, up to 10²¹ at 600 K and up to 10²¹ at 900 K, and the second set's often at heavier doping and lower temperature too. Those values, of which some even have their sign reversed, hang on the overlap, and on giving electrons and holes the same relaxation time.", "The undoped values hang on the overlap, and the coefficient above all on the assumption that electrons and holes have the same relaxation time. At 300, 600 and 900 K the two sets disagree even in its sign, so the bands alone don't settle it.", "The values without an axis are for grains of all orientations side by side. It can conduct under 5% as well along c as it does at best, so the coefficient there is of little use, and a few carriers of the other sign can set it.", "No doping that was calculated gives the coefficient the carriers' own sign, so they have no power factor."]}, "run_times": {"this_property": ["Our DFT code, r²SCAN single point with band energies, 5 runs (8 atoms, 384 k-points): from 12 s (bands at 12 k-points) to 23 s (bands at 78 k-points) on 4 vCPUs (AMD EPYC), summing to 82 s.", "Our DFT code, r²SCAN single point with band energies, 3 runs (8 atoms, 384 k-points): from 7 s (bands at 258 k-points) to 9 s (bands at 249 k-points) on 16 vCPUs (AMD EPYC), summing to 25 s.", "Gaussian-process model of a hybrid's correction to the bands, 5 runs: 2 s each on 4 vCPUs (Intel Xeon), summing to 10 s.", "Our DFT code, HSE06 single point with band energies, 4 runs (8 atoms, 75 k-points, light settings): from 2.3 min (bands at 20 k-points) to 3.2 min (bands at 28 k-points) on 16 vCPUs (AMD EPYC), summing to 11 min.", "BoltzTraP2, band interpolation and Boltzmann transport (8 atoms, 7 bands, 694 irreducible k-points): 19 s on 4 vCPUs (Intel Xeon).", "BoltzTraP2, band interpolation and search for valleys (8 atoms, 7 bands, 694 irreducible k-points): 19 s on 4 vCPUs (Intel Xeon).", "Together these used 3.3 vCPU-hours."]}}